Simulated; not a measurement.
{"formula": "La3Zn3Si", "space_group": "Imm2", "property": "magnetic ground state among collinear orders", "method": {"name": "r²SCAN", "program": "dft", "known_error": "On metals with no moment on V to Ni or in an f shell in our tests, it told rightly whether a magnet has a net moment or is an antiferromagnet in 4 of 7, gave moments to 7 of 18 that have no magnetic order, and made weak magnets' moments several times too large. Its competing phases and elements may have used any of our builds. Put on one zero, their energies agreed within 0.13 meV per atom in nine of ten, but about one magnetic run in fifty ended in another state."}, "notes": ["The moments are spins alone, and a site's is that within a sphere whose radius is about 0.4 of its atom's shortest bond.", "A label such as La1 counts that element's sites, in the structure's order.", "r²SCAN can give a metal moments that are too large, or that the real one lacks, and can choose the wrong order."], "caution": "Some of these results are doubtful; see the notes after them.", "structure": {"cell": {"a": 4.351, "b": 4.191, "c": 19.744}, "sites": [["La", "2a", 0, 0, 0], ["La", "2a", 0, 0, 0.3724], ["La", "2b", 0, 0.5, 0.1764], ["Zn", "2a", 0, 0, 0.55], ["Zn", "2a", 0, 0, 0.8178], ["Zn", "2b", 0, 0.5, 0.7455], ["Si", "2b", 0, 0.5, 0.6201]], "relaxed_in": "r²SCAN", "starting_structure": "a calculated one from the Alexandria database"}, "values": {"magnetic_order": "antiferromagnetic", "kind_of_order_is_decided_in_this_method": true, "net_moment_μB_per_formula_unit": 0.0, "site_moments_μB": {"La1": [0.07, -0.07], "La2": [0.17, -0.17], "La3": [0.11, -0.11], "Zn1": [0.04, -0.04]}, "list_of_orders": [{"order": "the ground state's order (spins opposed in all of the La2–La2 pairs at 10.38 Å)", "energy_meV_per_magnetic_atom": -9.7}, {"order": "parallel spins", "energy_meV_per_magnetic_atom": 0}, {"order": "no moments", "energy_meV_per_magnetic_atom": 34}]}, "ground_state": {"method": "r²SCAN", "program": "dft", "energy_above_hull_meV_per_atom": 59}, "notes_on_the_results": {"notes": ["By their coarse meshes of k-points, the list's energies can be several meV off.", "Spins are parallel out to 6.19 Å, and opposed in all of the La2–La3 pairs at 6.38 Å and in none at 7.38 Å. The spins form (001) layers 3.9 to 6.0 Å apart, two up and two down.", "This is the lowest state found from six collinear starts. The list's distances and energies, per magnetic atom, are from rougher runs with fewer k-points, on the structure relaxed from parallel spins. With the two compared states relaxed and with the full k-points, this state lies 10.8 meV per magnetic atom below parallel spins. The atoms that count as magnetic here are 2/3 of the La."]}}